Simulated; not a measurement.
{"formula": "CuInTe2", "space_group": "I-42d", "property": "the band gap in LAK, TASK, mTASK or HLE17, semilocal stand-ins for a hybrid", "method": {"name": "a meta-GGA made for gaps, starting from the crystal as relaxed in r²SCAN+rVV10", "program": "VASP 6.6.1", "settings": {"functional": "LAK"}, "run_in": "LAK", "in_general": "Each meta-GGA is self-consistent on the ground state's structure and magnetic order, without spin–orbit coupling. In our tests against measured gaps, mean errors for s–p semiconductors and wide-gap insulators were: TASK +0.1 and −0.5 eV, mTASK +0.4 and +0.5, LAK −0.2 and −2.4, HLE17 −0.3 and −1.7, and r²SCAN −0.6 and −2.5. All were low for oxides with empty d shells, and TASK averaged −0.7 in oxides and fluorides. VASP gives the levels, and our own scripts find the band edges. Any check in GPAW calls Libxc through a wrapper of our own for LAK and HLE17, and makes some of its PAW files afresh."}, "structure": {"cell": {"a": 6.199, "c": 12.415}, "sites": [["Cu", "4a", 0, 0, 0], ["In", "4b", 0, 0, 0.5], ["Te", "8d", 0.2156, 0.25, 0.125]], "relaxed_in": "r²SCAN+rVV10", "starting_structure": "a measured one from the Crystallography Open Database"}, "values": {"band_gap_in_LAK_in_eV": 0.69, "excess_of_the_least_direct_gap_over_the_band_gap_in_LAK_in_eV": 0}, "notes_on_the_results": {"notes": ["Band gap in LAK, by VASP, on the structure that r²SCAN+rVV10 gave: 0.69 eV, direct, at Γ.", "Band gap in r²SCAN+rVV10 itself, by our DFT code in the ground state: 0.46 eV, direct, at Γ."]}, "run_times": {"this_calculation": ["VASP, LAK ground state and band-edge search (8 atoms, 75 k-points): 3.8 min on 16 vCPUs (Intel Xeon)."]}}